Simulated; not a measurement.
{"formula": "K4Na2BiAs", "space_group": "P-6m2", "property": "relaxed structure and formation energy", "method": {"name": "r²SCAN+rVV10", "program": "dft"}, "notes": ["A learned potential took the relaxation's first steps, and DFT finished it. No distortion of lower symmetry was looked for, except any that an order of spins or orbitals brings, so the crystal may be unstable against one.", "The hull is built from a list of measured and predicted phases of these elements, in the same method. Most of those were relaxed by a learned potential and then loosely by DFT, which in a few left the potential's cell as it was.", "Without spin–orbit coupling, which lowers free atoms of Tl, Pb, Bi and Po, the cohesive energy is too high.", "A label such as K1 counts that element's sites, in the structure's order.", "Our list of phases has no other structure of this formula, so none was compared.", "Without spin–orbit coupling, the gap in r²SCAN+rVV10 of a compound of Pb, Bi or Po can be far wider than the real one, as it is in PbTe and Bi₂Te₃.", "With spin–orbit coupling a gap in r²SCAN+rVV10 is usually too narrow, so it needn't be nearer the real one than the gap without."], "caution": "Some of these results are doubtful; see the notes after them.", "structure": {"cell": {"a": 5.498, "c": 10.743}, "sites": [["K", "2g", 0, 0, 0.3433], ["K", "2h", "1/3", "2/3", 0.1743], ["Na", "1e", "2/3", "1/3", 0], ["Na", "1f", "2/3", "1/3", 0.5], ["Bi", "1a", 0, 0, 0], ["As", "1d", "1/3", "2/3", 0.5]], "relaxed_in": "r²SCAN+rVV10", "before_relaxation": {"source": "a calculated one from the Open Quantum Materials Database", "space_group": "P-6m2", "cell": {"a": 5.545, "c": 10.928}, "sites": [["K", "2g", 0, 0, 0.3428], ["K", "2h", "1/3", "2/3", 0.1757], ["Na", "1e", "2/3", "1/3", 0], ["Na", "1f", "2/3", "1/3", 0.5], ["Bi", "1a", 0, 0, 0], ["As", "1d", "1/3", "2/3", 0.5]]}}, "values": {"formation_energy_eV_per_atom": -0.51, "energy_above_hull_meV_per_atom": 13, "cohesive_energy_eV_per_atom": 1.96, "band_gap_eV": 0.37, "gap_is_direct": true, "least_direct_gap_eV": 0.37, "density_g_per_cm3": 2.87, "volume_Å3_per_atom": 35.16, "magnetic_order": "none", "formation_energy_with_spin_orbit_eV_per_atom": -0.505, "band_gap_with_spin_orbit_eV": 0.0, "states_at_fermi_level_with_spin_orbit_per_eV_per_atom": null, "dimensions_of_bonding": 3, "is_polar": false, "nearest_neighbours_Å": {"Na–As": 3.17, "Na–Bi": 3.17, "K–K": 3.37, "K–As": 3.5}, "neighbours": {"K1": "4 K (1 at 3.37 and 3 at 3.66 Å), 3 Na at 3.59 Å, 3 As at 3.59 Å and 1 Bi at 3.69 Å", "K2": "1 As at 3.50 Å, 4 K (3 at 3.66 and 1 at 3.74 Å), 3 Na at 3.69 Å and 3 Bi at 3.69 Å", "Na1": "3 Bi at 3.17 Å and 6 K at 3.69 Å", "Na2": "3 As at 3.17 Å and 6 K at 3.59 Å", "Bi": "3 Na at 3.17 Å and 8 K at 3.69 Å", "As": "3 Na at 3.17 Å and 8 K (2 at 3.50 and 6 at 3.59 Å)"}, "lowest_mixture_of_other_formulas": [{"formula": "K2NaAs", "space_group": "P6_3/mmc", "share_of_atoms": 0.5, "formation_energy_eV_per_atom": -0.517, "structure_is_from": "the Materials Project"}, {"formula": "K2NaBi", "space_group": "P6_3/mmc", "share_of_atoms": 0.5, "formation_energy_eV_per_atom": -0.528, "structure_is_by_analogy": true}], "energy_above_that_mixture_meV_per_atom": 13}, "notes_on_the_results": {"notes": ["The values with spin–orbit coupling rest on a further run, with no atom moved. All the others leave it out. Its states at the Fermi level have no value with spin–orbit coupling, since the mesh of k-points doesn't resolve so few.", "With a gap as narrow as this crystal's, r²SCAN+rVV10 can put the wrong valley lowest, as it does in Ge.", "Through its 3 As, Na2 shares corners with 6 Na (Na–As–Na 120°). That count leaves out K and Bi.", "The formation energy is relative to bcc K, bcc Na, rhombohedral Bi and grey As.", "No moments survive from a start with parallel spins.", "The band gap is direct, at Γ.", "With spin–orbit coupling any gap is at most 0.02 eV."], "on_the_method": {"known_error": "On compounds with a large volume per atom in our tests, it missed measured formation enthalpies by 0.06 eV per atom and volumes by 1.7% on average. Its competing phases and elements may have used any of our builds. Put on one zero, their energies agreed within 0.13 meV per atom in nine of ten, but about one magnetic run in fifty ended in another state."}}, "run_times": {"relaxation_and_ground_state": ["The learned potential PET-MAD, first guess at the structure, which DFT may not use (8 atoms): 8 s on 4 vCPUs (AMD EPYC).", "r²SCAN+rVV10 single point, 4 runs (8 atoms): from 5 s (75 k-points, light settings) to 9 s (75 k-points) on 4 vCPUs, summing to 27 s.", "r²SCAN+rVV10 relaxation (8 atoms, 81 k-points, 5 steps): 13 s on 4 vCPUs (AMD EPYC).", "r²SCAN+rVV10 relaxation (8 atoms, 196 k-points, 3 steps): 9 s on 16 vCPUs (Intel Xeon).", "r²SCAN+rVV10 single point with band energies (8 atoms, 108 k-points, bands at 60 k-points): 8 s on 16 vCPUs (Intel Xeon).", "r²SCAN+rVV10 single point with band energies (8 atoms, 108 k-points, bands at 3 k-points): 10 s on 4 vCPUs (AMD EPYC).", "r²SCAN+rVV10+SOC single point with band energies (8 atoms, 75 k-points, bands at 8 k-points): 8 s on 16 vCPUs (Intel Xeon).", "r²SCAN+rVV10+SOC single point with density of states (8 atoms, 81 k-points, 648-point k-mesh for the density of states): 79 s on 16 vCPUs (Intel Xeon).", "Together these used 32 vCPU-minutes."]}}